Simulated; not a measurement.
{"formula": "Rb2H7P3O9", "space_group": "P-1", "property": "band gap under pressure", "method": {"name": "r²SCAN, from cells of slightly less and more volume with the shape and atoms relaxed, at 0 K", "program": "dft", "known_error": "In our tests of r²SCAN on nine mostly stiff crystals without moments, the gap's dE/d ln V was on average 1.0 eV from the measured one and its dE/dP 7 meV per GPa, though a soft crystal's error per GPa can be many times that."}, "notes": ["The remaining notes are on the crystal's structure and ground state.", "The gap in r²SCAN is typically 20 to 30% too narrow, by our tests."], "structure": {"cell": {"a": 7.783, "b": 8.731, "c": 9.32, "alpha": 79.57, "beta": 67.25, "gamma": 88.53}, "sites": [["Rb", "2i", 0.0921, 0.0772, 0.1504], ["Rb", "2i", 0.1951, 0.5935, 0.0966], ["H", "2i", 0.148, 0.5952, 0.5001], ["H", "2i", 0.2466, 0.9119, 0.4248], ["H", "2i", 0.1978, 0.2552, 0.6353], ["H", "2i", 0.347, 0.2856, 0.2635], ["H", "2i", 0.4264, 0.5065, 0.664], ["H", "2i", 0.4296, 0.9068, 0.622], ["H", "2i", 0.4568, 0.8265, 0.2208], ["P", "2i", 0.0306, 0.7217, 0.512], ["P", "2i", 0.3525, 0.359, 0.7527], ["P", "2i", 0.4448, 0.8955, 0.7684], ["O", "2i", 0.0044, 0.2414, 0.6389], ["O", "2i", 0.1347, 0.3172, 0.3333], ["O", "2i", 0.1472, 0.8595, 0.5268], ["O", "2i", 0.1799, 0.3721, 0.893], ["O", "2i", 0.2577, 0.9048, 0.8961], ["O", "2i", 0.3289, 0.2612, 0.6363], ["O", "2i", 0.4027, 0.9849, 0.2536], ["O", "2i", 0.4831, 0.2738, 0.1993], ["O", "2i", 0.4823, 0.7126, 0.206]], "relaxed_in": "r²SCAN", "starting_structure": "a measured one from the Crystallography Open Database"}, "values": {"gap_slope_with_pressure_meV_per_GPa": 206, "gap_slope_with_log_volume_eV": -2.82, "least_direct_gap_slope_with_log_volume_eV": -2.71, "hydrostatic_bulk_modulus_GPa": 13.7}, "ground_state": {"method": "r²SCAN", "program": "dft", "energy_above_hull_meV_per_atom": 19, "band_gap_eV": 7.05, "magnetic_order": "none"}, "notes_on_the_results": {"notes": ["With 2% less and more volume (steps of 0.02 in ln V), and the shape and atoms relaxed, the pressure changes by +0.28 and −0.27 GPa, which is a bulk modulus of 13.7 GPa. Each 1% of volume changes a by 0.18%, b by 0.60% and c by 0.35%, and the angles too.", "The r²SCAN gap changes by +55 meV when squeezed and by −58 meV when stretched, so dE/d ln V is −2.82 eV and dE/dP is 205.9 meV per GPa.", "The least direct gap changes by +53 meV when squeezed and by −56 meV when stretched, so its dE/d ln V is −2.71 eV and its dE/dP is 198.3 meV per GPa."]}, "run_times": {"this_property": ["r²SCAN relaxation in a fixed cell, 11 runs (42 atoms, 80 k-points): from 43 s (4 steps) to 1.7 min (10 steps) on 16 vCPUs, summing to 14 min.", "r²SCAN single point with band energies, 3 runs (42 atoms, 18 k-points): from 14 s to 20 s (both of those: bands at 55 k-points) on 16 vCPUs (AMD EPYC), summing to 53 s.", "Together these used 3.9 vCPU-hours."]}}